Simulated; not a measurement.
{"formula": "LuH2", "space_group": "Fm-3m", "property": "sound speeds, the Debye temperature, and rough estimates of the thermal conductivity", "method": {"name": "Christoffel's equation for sound, starting from the crystal as relaxed in optB88-vdW", "program": "VASP 6.6.1", "run_in": "optB88-vdW", "by_quantity": ["Debye temperature, longitudinal speed of sound, transverse speed of sound: optB88-vdW, from the elastic constants"], "in_general": "The elastic constants, from strained cells in the ground state's own method, give the speeds and the Debye temperature. Cahill's model gives the conductivity of a glass, and Slack's formula a rough one for the crystal, with no scattering calculated and the anharmonicity guessed from Poisson's ratio. In our test on 51 measured crystals, with r²SCAN's elastic constants, Slack's was typically off by a factor of 2.6, either way. The ground state's own program gives the stresses. Our own scripts fit the elastic constants to them, and apply the published formulas."}, "values": {"longitudinal_sound_speed_of_a_polycrystal_in_km/s": 4.33, "shear_sound_speed_of_a_polycrystal_in_km/s": 2.55, "Debye_mean_of_the_sound_speeds_in_km/s": 2.8, "highest_sound_speed_in_any_direction_in_km/s": 4.6, "lowest_sound_speed_in_any_direction_in_km/s": 2.12, "acoustic_impedance_of_a_polycrystal_in_MRayl": 40.6, "Debye_temperature_from_the_elastic_constants_in_K": 381, "least_lattice_thermal_conductivity_at_300_K_by_Cahill's_model_in_W/(m_K)": 0.99, "lattice_thermal_conductivity_at_300_K_by_Slack's_formula_in_W/(m_K)": null}, "structure": {"cell": {"a": 5.007}, "sites": [["Lu", "4a", 0, 0, 0], ["H", "8c", 0.25, 0.25, 0.25]], "relaxed_in": "optB88-vdW", "starting_structure": "a measured one from the Crystallography Open Database"}, "notes_on_the_results": {"notes": ["Sound, from the elastic constants by VASP's optB88-vdW: in a polycrystal 4.33 km/s lengthwise and 2.55 in shear, from a bulk modulus of 94.5 GPa, a shear modulus of 60.8 GPa and a density of 9.37 g/cm³. Its acoustic impedance is 40.6 MRayl.", "The three waves' speeds in km/s are 4.01, 2.89 and 2.89 along a. Over all directions they range from 2.12 to 4.60.", "Debye temperature: 381 K, from a mean speed of 2.80 km/s, which is over the single crystal's directions and weights the slowest waves most.", "Cahill's model gives 0.99 W/(m K) at 300 K for the conductivity that its lattice would have as a glass, which is roughly the least that it could have.", "In optB88-vdW it is a metal, whose electrons carry and scatter heat, so Slack's estimate is left out."]}, "run_times": {"this_calculation": ["The learned potential PET-OMat, finite-difference Hessian to precondition DFT's relaxation, 2 runs (3 atoms): 9 s each on 4 vCPUs (AMD EPYC).", "VASP, optB88-vdW relaxation in a fixed cell for the elastic constants, 2 runs (3 atoms, 21×21×21 k-mesh): 1.7 min (2 steps) and 2.7 min (3 steps) on 16 vCPUs.", "Together these used 72 vCPU-minutes."]}}